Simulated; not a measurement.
{"formula": "KBaCrO4", "space_group": "Pnma", "property": "magnetic ordering temperature, exchange couplings and magnons", "method": {"name": "r²SCAN+U (U = 1 eV on Cr) fit to collinear orders' energies, with a classical Monte Carlo", "program": "The DFT code and UppASD 6.0.2", "known_error": "On oxides and fluorides with a U it was mostly too low, and came within a quarter of the measured ordering temperature for 7 of 9 in our first test but only 1 of 11 in a second, where it gave 0.1 to 2 times the measured one, and it was far too high for a ferromagnetic iodide."}, "notes": ["These values belong to the calculated collinear order, which may well not be the real one, and another order would have others.", "The couplings are from the energies of collinear orders, with the relaxed crystal held. 15 runs were made, in cells of up to 56 atoms. The k-meshes have 24 to 54 points.", "The model leaves out anisotropy, which can hold a collinear order against a small gain.", "The Curie–Weiss temperature is much rougher than an ordering temperature, and can have the wrong sign where couplings compete.", "A coupling's neighbours are the number of such pairs that an atom of its first site has, on average.", "With the same couplings, quantum spins S would have mean-field and Curie–Weiss temperatures (S + 1)/S times as large as these classical ones.", "With a U the couplings and magnons may still be too strong. Classical spins order too low, which can hide that in the temperature.", "The remaining notes are on the crystal's structure and ground state.", "r²SCAN+U can choose the wrong magnetic order, or give one to a crystal that really has none."], "caution": "Some of these results are doubtful; see the notes after them.", "structure": {"cell": {"a": 7.755, "b": 5.822, "c": 10.368}, "sites": [["K", "4c", 0.1597, 0.25, 0.0807], ["Ba", "4c", 0.4894, 0.25, 0.8066], ["Cr", "4c", 0.2321, 0.25, 0.4189], ["O", "4c", 0.0138, 0.25, 0.4238], ["O", "4c", 0.3011, 0.25, 0.5751], ["O", "8d", 0.1946, 0.5134, 0.8407]], "relaxed_in": "r²SCAN+U (U = 1 eV on Cr)", "starting_structure": "a guess, made by putting other elements into another crystal's structure, and relaxing or resizing it with learned potentials"}, "values": {"curie_temperature_K": null, "mean_field_temperature_K": null, "curie_weiss_temperature_K": 2.8, "model_keeps_the_order": false, "magnon_bandwidth_meV": null, "mean_spins_with_what_they_induce_μB": {"Cr": 1.0}, "chief_couplings": [{"pair": "Cr–Cr", "distance_Å": 4.93, "neighbours": 2, "J_meV": 0.17}, {"pair": "Cr–Cr", "distance_Å": 5.23, "neighbours": 2, "J_meV": -0.05}, {"pair": "Cr–Cr", "distance_Å": 5.34, "neighbours": 2, "J_meV": 0.1}, {"pair": "Cr–Cr", "distance_Å": 5.82, "neighbours": 2, "J_meV": -0.18}, {"pair": "Cr–Cr", "distance_Å": 5.95, "neighbours": 4, "J_meV": 0.09}, {"pair": "Cr–Cr", "distance_Å": 7.75, "neighbours": 2, "J_meV": 0.0}, {"pair": "Cr–Cr", "distance_Å": 7.82, "neighbours": 4, "J_meV": 0.07}]}, "ground_state": {"method": "r²SCAN+U", "program": "dft", "energy_above_hull_meV_per_atom": 0, "magnetic_order": "ferromagnetic", "kind_of_order_is_decided_in_this_method": false}, "notes_on_the_results": {"notes": ["They are fitted to E = −Σ J e·e over pairs of unit vectors, so a positive J favours parallel spins. There are 7 couplings, out to 7.8 Å, which take in those of longer bonds. The fit misses the energies by 0.00 meV per spin, where those energies span 0.93 meV per spin.", "All of one atom's couplings add up to: Cr +0.74 meV.", "Cooled in UppASD, the model ends in a spiral or canted state, 0.02 meV per spin below this order. That gain is 5.5% of the cooled state's energy. In that state the Cr–Cr pairs at 5.82 Å that are parallel in this order have a mean cosine of −0.99, and the Cr–Cr pairs at 5.95 Å that are parallel in this order have a mean cosine of −0.06.", "In a classical Monte Carlo (UppASD) the cooled state orders at 1.4 K, against 3.0 K in mean field. Since that state isn't the collinear order that was calculated, neither of its temperatures is given as a value. In one direction its order has next to no stiffness, since its layers or chains are hardly coupled or since couplings cancel, and a lone layer or chain of such spins never quite orders. So the Monte Carlo's figure is only an estimate: the temperature at which the order spreads across the finite sample that was simulated, or across one of its layers. Whether and where the real crystal orders would depend on its anisotropy and on quantum fluctuations, which are left out.", "The remaining notes are on the crystal's structure and ground state.", "The magnetic order is undecided, since the lowest states are too close to rank with confidence.", "The gap depends on the order: in r²SCAN+U and on the same k-points, another state, with opposed spins and no net moment, has a gap that is 0.30 eV wider.", "In our tests on oxides of tetravalent or pentavalent Cr, so narrow a gap in r²SCAN with a U was typically a quarter of HSE06's. So it may be several times too narrow, though the only one that we could set against measurement was too wide."]}, "run_times": {"this_property": ["r²SCAN+U single point, 15 runs (spin-polarised): from 19 s (28 atoms, 54 k-points) to 45 s (56 atoms, 24 k-points) on 16 vCPUs (Intel Xeon), summing to 8.0 min.", "UppASD, classical Heisenberg Monte Carlo temperature scan with the model's ground state (4 spins and 36 couplings per cell, supercells of some thousands of spins): 32 s on 16 vCPUs (AMD EPYC).", "Together these used 2.3 vCPU-hours."]}}